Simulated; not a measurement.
{"material": "amorphous Mg₀.₇Ba₀.₃O₁ on GaN", "family": "amorphous insulators on GaN and silicon carbide", "design": {"channel": "GaN", "host": "Mg", "guest": "Ba", "share": 0.3, "nitrogen": 0}, "what": "one cell of amorphous Mg₀.₇Ba₀.₃O₁", "formula": "Ba17Mg40O57", "method": "Quenched from the melt with the learned potential PET-MAD, which also gave the vibrations, and relaxed with its cell in r²SCAN (our DFT code). The gap with vibrations is from one snapshot, so its difference from the gap at rest is noisy. A gap is at Γ. It passes over one filled level for every 20 anions, and up to as many empty ones that are spread over fewer than ten atoms. The optical permittivity is from r²SCAN in VASP.", "check_against_measurements": {"summary": "Barriers for holes were compared with 18 photoemission values from three groups, mostly of simple oxides on GaN. A change of insulator within one group's values was 0.63 eV off, against 1.03 eV for predicting no change, but among the metal oxides alone it was hardly better than predicting no change. Barriers for electrons failed the same check (1.6 eV off, no better than no change), and oxynitrides, the interface's own dipole and the other properties are unchecked.", "properties": {"barrier for holes": {"bar": "missed, with an error in a change of 0.63 eV, where 0.5 was allowed and predicting no change gives 1.03", "least_change_taken_as_resolved": "0.65 eV"}}, "failed": {"barrier for electrons": "an error in a change of 1.63 eV, against a bar of 0.50 and 1.60 for predicting no change"}}, "known_limit": "Against 12 measured cases on GaN and SiC, ten of this method's conduction edges were within about 0.8 eV, as often high as low. MgO's was about 3 eV too low, and that of an oxide of Al and Ti 1.5 eV too high. So a change in the barrier for electrons between insulators was no better than predicting none.", "caveats": ["By our own rule, a cell is partly crystallised if its cations' strongest Bragg peak is over half a perfect crystal's. Glassy ones have 0.15 to 0.4 of it, and some lie between.", "The hybrid's gaps of these glasses can miss those of real films by about 2 eV either way. Silica's is 9.9 eV against a measured 8.9 (Afanas'ev and Stesmans, 2000), and MgO's barriers on GaN are 2.3 eV for holes and 0.1 for electrons, against a measured 1.2 and 2.8 (Supardan and colleagues, 2019)."], "quench_ps": 14.1, "partly_crystallised": false, "density_g_cm3": 3.95, "optical_permittivity_zz": 3.172, "gap_ev": {"r2scan": 3.099, "hse06": 3.993, "dielectric_dependent_pbe0": 5.293, "dielectric_dependent_pbe0_with_vibrations": 5.122}, "cations": {"Ba": {"anions_around": 5.471, "median_bond_angstrom": 2.699}, "Mg": {"anions_around": 4.075, "median_bond_angstrom": 1.993}}, "largest_force_left_ev_angstrom": 0.074, "structure_from_learned_potential": {"lattice_angstrom": [[12.077, 0.0, 0.0], [0.0, 12.077, 0.0], [0.0, 0.0, 12.077]], "sites_fractional": [["O", 0.759, 0.713, 0.289], ["O", 0.8971, 0.5303, 0.2206], ["O", 0.1752, 0.0906, 0.3233], ["Mg", 0.7027, 0.2731, 0.4028], ["O", 0.2549, 0.2297, 0.5275], ["Mg", 0.7352, 0.9561, 0.5303], ["Mg", 0.7232, 0.1991, 0.0947], ["Mg", 0.7314, 0.7594, 0.9507], ["Mg", 0.9951, 0.5109, 0.796], ["Mg", 0.295, 0.7469, 0.97], ["Mg", 0.7799, 0.6207, 0.1519], ["O", 0.2937, 0.7408, 0.8021], ["O", 0.0751, 0.1815, 0.1044], ["O", 0.1235, 0.4346, 0.1506], ["O", 0.9234, 0.0291, 0.2273], ["Mg", 0.8256, 0.0747, 0.3604], ["Ba", 0.6065, 0.1785, 0.727], ["Mg", 0.8245, 0.0995, 0.8315], ["Mg", 0.5173, 0.8063, 0.9086], ["Mg", 0.1846, 0.8124, 0.2095], ["O", 0.6189, 0.8681, 0.0253], ["Ba", 0.361, 0.9219, 0.7142], ["Ba", 0.0558, 0.2424, 0.8062], ["Mg", 0.4936, 0.2909, 0.9717], ["O", 0.4078, 0.6185, 0.9744], ["O", 0.0385, 0.1118, 0.6313], ["O", 0.8505, 0.5812, 0.7881], ["Mg", 0.5453, 0.0849, 0.3514], ["Ba", 0.7321, 0.9036, 0.199], ["Mg", 0.884, 0.0957, 0.5975], ["O", 0.4549, 0.5468, 0.6674], ["O", 0.501, 0.756, 0.2202], ["Ba", 0.2263, 0.6315, 0.3823], ["O", 0.9927, 0.4163, 0.6501], ["O", 0.8154, 0.8356, 0.8401], ["O", 0.5002, 0.1314, 0.9455], ["Mg", 0.8381, 0.3371, 0.6214], ["O", 0.224, 0.9585, 0.5579], ["Ba", 0.943, 0.9321, 0.0087], ["O", 0.8529, 0.3002, 0.0808], ["O", 0.4558, 0.521, 0.2491], ["Ba", 0.265, 0.0614, 0.9831], ["O", 0.6943, 0.417, 0.3137], ["O", 0.9753, 0.0608, 0.8569], ["Mg", 0.4834, 0.1559, 0.1137], ["Mg", 0.6057, 0.0091, 0.9405], ["Mg", 0.2736, 0.9941, 0.4071], ["Ba", 0.2691, 0.448, 0.0043], ["Ba", 0.4809, 0.8337, 0.4168], ["O", 0.0131, 0.4132, 0.9268], ["O", 0.3004, 0.4481, 0.8038], ["O", 0.7593, 0.0315, 0.6817], ["Mg", 0.0864, 0.043, 0.2012], ["O", 0.6969, 0.8117, 0.5842], ["Ba", 0.7837, 0.4079, 0.91], ["Mg", 0.4815, 0.8856, 0.1234], ["O", 0.2477, 0.6896, 0.118], ["O", 0.62, 0.6219, 0.4378], ["Mg", 0.2003, 0.1048, 0.6153], ["Mg", 0.0305, 0.4532, 0.2777], ["O", 0.6427, 0.5488, 0.1094], ["Mg", 0.019, 0.3345, 0.0697], ["Mg", 0.7513, 0.5124, 0.4312], ["Mg", 0.7074, 0.8856, 0.735], ["Mg", 0.5907, 0.6302, 0.2736], ["Ba", 0.0383, 0.6241, 0.0571], ["Mg", 0.3709, 0.601, 0.7971], ["O", 0.3891, 0.8755, 0.9885], ["O", 0.5874, 0.2845, 0.1048], ["O", 0.4262, 0.0382, 0.4568], ["O", 0.8277, 0.214, 0.4997], ["Mg", 0.929, 0.733, 0.7913], ["O", 0.0649, 0.6476, 0.8483], ["Ba", 0.0467, 0.2401, 0.4519], ["O", 0.5461, 0.4114, 0.8817], ["Mg", 0.9182, 0.6641, 0.3162], ["O", 0.7606, 0.1898, 0.2595], ["O", 0.5046, 0.0274, 0.2013], ["Mg", 0.0055, 0.543, 0.5381], ["O", 0.0637, 0.7212, 0.2895], ["O", 0.7141, 0.4163, 0.5547], ["O", 0.8841, 0.9823, 0.4801], ["Mg", 0.5777, 0.4183, 0.1949], ["O", 0.4591, 0.2878, 0.6422], ["Mg", 0.5582, 0.5586, 0.9665], ["O", 0.3589, 0.259, 0.0721], ["O", 0.7433, 0.0895, 0.9729], ["Ba", 0.0519, 0.8585, 0.4954], ["O", 0.5402, 0.2378, 0.4101], ["Mg", 0.9227, 0.1847, 0.1857], ["Mg", 0.4028, 0.6434, 0.1477], ["O", 0.8451, 0.7306, 0.0596], ["O", 0.2153, 0.0637, 0.7766], ["O", 0.8189, 0.2513, 0.7619], ["O", 0.1347, 0.6354, 0.5852], ["Mg", 0.0656, 0.9892, 0.7459], ["Ba", 0.2269, 0.4265, 0.6128], ["Mg", 0.4497, 0.406, 0.7489], ["Ba", 0.2423, 0.271, 0.2468], ["O", 0.2771, 0.8403, 0.3442], ["Ba", 0.5077, 0.4448, 0.4789], ["O", 0.0962, 0.4656, 0.4212], ["O", 0.9646, 0.3098, 0.2779], ["Mg", 0.7429, 0.7268, 0.4547], ["O", 0.6122, 0.6785, 0.8762], ["O", 0.0388, 0.8356, 0.7136], ["Mg", 0.8243, 0.3749, 0.2259], ["Mg", 0.1481, 0.7159, 0.7285], ["Ba", 0.6678, 0.6098, 0.6823], ["O", 0.8735, 0.6196, 0.4688], ["O", 0.1367, 0.9246, 0.1045], ["Mg", 0.4147, 0.1947, 0.5129], ["O", 0.5651, 0.9261, 0.8014], ["O", 0.6708, 0.9888, 0.3883]]}, "structure_after_r2scan": {"lattice_angstrom": [[12.231, 0.106, -0.335], [0.106, 12.107, -0.164], [-0.335, -0.164, 11.989]], "sites_fractional": [["O", 0.7643, 0.716, 0.2909], ["O", 0.9006, 0.5319, 0.2167], ["O", 0.1785, 0.0916, 0.3278], ["Mg", 0.6954, 0.2625, 0.3815], ["O", 0.2539, 0.2223, 0.5427], ["Mg", 0.7326, 0.9591, 0.525], ["Mg", 0.7168, 0.2059, 0.0837], ["Mg", 0.7333, 0.7619, 0.9476], ["Mg", 0.9912, 0.5092, 0.7967], ["Mg", 0.2971, 0.7441, 0.9705], ["Mg", 0.7821, 0.6256, 0.1501], ["O", 0.2901, 0.7339, 0.8037], ["O", 0.0685, 0.1786, 0.1077], ["O", 0.1229, 0.4296, 0.1557], ["O", 0.9277, 0.0313, 0.2341], ["Mg", 0.8263, 0.0804, 0.3618], ["Ba", 0.6028, 0.1763, 0.7327], ["Mg", 0.828, 0.1044, 0.8282], ["Mg", 0.5202, 0.8075, 0.9087], ["Mg", 0.1856, 0.808, 0.2131], ["O", 0.622, 0.8758, 0.0262], ["Ba", 0.3563, 0.9141, 0.723], ["Ba", 0.0578, 0.2409, 0.8082], ["Mg", 0.4846, 0.2967, 0.9636], ["O", 0.4098, 0.6146, 0.9796], ["O", 0.0372, 0.1063, 0.6303], ["O", 0.8487, 0.5836, 0.7919], ["Mg", 0.5315, 0.0827, 0.3466], ["Ba", 0.7409, 0.9053, 0.2042], ["Mg", 0.88, 0.1004, 0.598], ["O", 0.452, 0.5505, 0.6673], ["O", 0.5072, 0.7612, 0.218], ["Ba", 0.2269, 0.6332, 0.3985], ["O", 0.9933, 0.4154, 0.6505], ["O", 0.8133, 0.8336, 0.8381], ["O", 0.5023, 0.1359, 0.9381], ["Mg", 0.8387, 0.3377, 0.6172], ["O", 0.2255, 0.9543, 0.5591], ["Ba", 0.9397, 0.9352, 0.0085], ["O", 0.8468, 0.3031, 0.0763], ["O", 0.4629, 0.5262, 0.2496], ["Ba", 0.2592, 0.0537, 0.9938], ["O", 0.6996, 0.4118, 0.3157], ["O", 0.9766, 0.061, 0.859], ["Mg", 0.481, 0.1639, 0.1064], ["Mg", 0.6063, 0.0116, 0.9369], ["Mg", 0.2751, 0.9893, 0.4113], ["Ba", 0.2599, 0.4552, 0.0056], ["Ba", 0.4884, 0.8332, 0.4193], ["O", 0.0118, 0.4127, 0.9287], ["O", 0.3163, 0.4413, 0.809], ["O", 0.757, 0.0352, 0.6787], ["Mg", 0.0848, 0.042, 0.2056], ["O", 0.696, 0.8161, 0.5782], ["Ba", 0.7834, 0.4111, 0.8995], ["Mg", 0.4852, 0.889, 0.1209], ["O", 0.248, 0.6885, 0.1154], ["O", 0.6283, 0.6219, 0.4357], ["Mg", 0.1988, 0.0985, 0.6228], ["Mg", 0.0325, 0.4495, 0.2804], ["O", 0.6468, 0.5489, 0.1173], ["Mg", 0.0132, 0.3331, 0.0716], ["Mg", 0.7532, 0.5079, 0.4395], ["Mg", 0.7075, 0.8915, 0.7307], ["Mg", 0.5992, 0.634, 0.2705], ["Ba", 0.0359, 0.6244, 0.0617], ["Mg", 0.3734, 0.5973, 0.8024], ["O", 0.3903, 0.8725, 0.9833], ["O", 0.5812, 0.29, 0.1018], ["O", 0.4267, 0.0385, 0.4582], ["O", 0.8258, 0.214, 0.4892], ["Mg", 0.9277, 0.7322, 0.79], ["O", 0.0643, 0.645, 0.8498], ["Ba", 0.0502, 0.2328, 0.45], ["O", 0.557, 0.4089, 0.8803], ["Mg", 0.922, 0.6614, 0.3207], ["O", 0.7569, 0.1812, 0.2464], ["O", 0.4842, 0.0353, 0.193], ["Mg", 0.0108, 0.5379, 0.5395], ["O", 0.0646, 0.7198, 0.2941], ["O", 0.7148, 0.4283, 0.5681], ["O", 0.8787, 0.9806, 0.4799], ["Mg", 0.5788, 0.422, 0.1953], ["O", 0.468, 0.2932, 0.6336], ["Mg", 0.56, 0.5574, 0.9715], ["O", 0.3519, 0.2633, 0.0625], ["O", 0.7418, 0.0954, 0.9601], ["Ba", 0.0491, 0.8606, 0.4976], ["O", 0.5311, 0.239, 0.3971], ["Mg", 0.9161, 0.1845, 0.1839], ["Mg", 0.4039, 0.6468, 0.1521], ["O", 0.8456, 0.7341, 0.0628], ["O", 0.2122, 0.057, 0.7849], ["O", 0.8282, 0.2501, 0.7542], ["O", 0.1343, 0.6349, 0.5874], ["Mg", 0.0627, 0.9873, 0.7494], ["Ba", 0.2314, 0.4212, 0.6175], ["Mg", 0.4602, 0.4098, 0.7447], ["Ba", 0.2414, 0.2657, 0.24], ["O", 0.283, 0.8343, 0.348], ["Ba", 0.5135, 0.4456, 0.4747], ["O", 0.1031, 0.4596, 0.4258], ["O", 0.9595, 0.3112, 0.2784], ["Mg", 0.7502, 0.7239, 0.4564], ["O", 0.6106, 0.6755, 0.8831], ["O", 0.0341, 0.8336, 0.7157], ["Mg", 0.8242, 0.3842, 0.2215], ["Mg", 0.1432, 0.7125, 0.7331], ["Ba", 0.6646, 0.6176, 0.6836], ["O", 0.8785, 0.6138, 0.4697], ["O", 0.1336, 0.9208, 0.1087], ["Mg", 0.4111, 0.1949, 0.5109], ["O", 0.566, 0.9211, 0.7975], ["O", 0.6645, 0.9961, 0.3828]]}, "run_times": ["r²SCAN and HSE06 on the channel's crystal in our DFT code (4 atoms): 11 s on 16 vCPUs (Intel Xeon).", "melt, quench and vibrations of the glass with PET-MAD, 6 runs (114 atoms): 1,290 to 1,494 s each on 4 vCPUs (Intel Xeon).", "r²SCAN relaxation of the glass in our DFT code, 6 runs (114 atoms): 246 to 1,101 s each on 16 vCPUs (Intel Xeon).", "levels of the glass in our DFT code, once with HSE06 and twice with dielectric-dependent PBE0, 6 runs (114 atoms): 448 to 761 s each on 16 vCPUs (Intel Xeon).", "melt and quench of the insulator on the channel with PET-MAD, 10 runs (297 atoms): 540 to 1,644 s each on 16 vCPUs (AMD EPYC, Intel Xeon).", "r²SCAN relaxation of the stack in our DFT code, 10 runs (387 atoms): 394 to 1,120 s each on 16 vCPUs (Intel Xeon)."]}